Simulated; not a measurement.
{"formula": "AgMnSnS4", "space_group": "Imma", "property": "surface energy and band edges", "of": {"face": "(0 0 1)", "terminations": ["2 S, with 2 Sn at 0.09 Å beneath it as cut", "Ag, with 2 S at 0.98 Å beneath it as cut"]}, "method": {"name": "r²SCAN on a slab, with HSE06 for the band edges that are marked so", "program": "dft", "known_error": "Magnets with a gap are untested, and on ten faces of other crystals ionisation energies were on average 0.8 eV too low in r²SCAN and 0.4 eV off in HSE06, and up to 1.7 and 1.1 too low."}, "notes": ["The slab was started in the crystal's magnetic order, and no other was tried at the face.", "The moments are sizes, for each element's outermost atoms, however deep those lie. Each is within a sphere whose radius is about 0.4 of its atom's shortest bond, so a change in that bond at the face changes the value by that alone.", "The cut breaks 3.8 Ag–S (2.52 Å), 3.8 Mn–S (2.68 Å) and 3.8 Sn–S (2.62 Å) bonds per nm², for the two new faces together.", "The slab's two sides differ, so its energy and stress are their means, and any pair of numbers is in the order of the terminations.", "The slab's atoms weren't shaken in DFT, so any distortion that orders the orbitals at the face may have been missed. In our tests with a U on six faces whose ions have a choice of orbitals, shaking lowered two surface energies, by 12 and 23%.", "The slab is bare and stoichiometric. A learned potential (PET-OMat) chose its cut and starting positions, from which r²SCAN relaxed it, with its middle held. A reconstruction may have been missed.", "The values leave out spin–orbit coupling.", "The remaining notes are on the crystal's structure and ground state.", "r²SCAN can choose the wrong magnetic order, or give one to a crystal that really has none."], "caution": "The crystal's structure or ground state is in some doubt; see the notes after the results.", "structure": {"cell": {"a": 7.153, "b": 7.399, "c": 11.099}, "sites": [["Ag", "4e", 0, 0.25, 0.6473], ["Mn", "4c", 0.25, 0.25, 0.25], ["Sn", "4a", 0, 0, 0], ["S", "8h", 0, 0.0335, 0.2354], ["S", "8i", 0.244, 0.25, 0.0084]], "relaxed_in": "r²SCAN", "starting_structure": "a calculated one from the Alexandria database", "slab": {"atoms": 42, "thickness_A": 16.6, "surface_cell": {"a": 7.15, "b": 7.4, "gamma": 90.0}}}, "values": {"mean_surface_energy_J_per_m2": 0.38, "ionisation_energy_eV": [5.87, 5.44], "electron_affinity_eV": [5.68, 5.25], "ionisation_energy_hse06_eV": [6.48, 6.0], "electron_affinity_hse06_eV": [5.76, 5.28], "mean_tensile_surface_stress_averaged_over_directions_N_per_m": 0.6, "outer_atoms_move_out_from_slab_middle_A": [{"S": 0.13}, {"Ag": -0.63}], "moment_within_spheres_of_topmost_atoms_μB": [{"Mn": 3.72}, {"Mn": 3.56}], "their_moment_within_spheres_in_the_crystal_μB": [{"Mn": 3.72}, {"Mn": 3.72}]}, "ground_state": {"method": "r²SCAN", "program": "dft", "energy_above_hull_meV_per_atom": 0, "magnetic_order": "antiferromagnetic"}, "notes_on_the_results": {"notes": ["The remaining notes are on the crystal's structure and ground state.", "Calculated moments can open a gap as narrow as this crystal's in one that is really a metal, as r²SCAN's do in TaSe₂, though a real gap may also be wider."]}, "run_times": {"this_property": ["The learned potential PET-OMat, first guess at the structure, which DFT may not use (14 atoms): 11 s on 4 vCPUs (AMD EPYC).", "The learned potential PET-OMat, screening and relaxations of candidate slabs, 3 runs (at most 96 atoms): from 86 s (1 face) to 6.8 min (12 faces) on 16 vCPUs (AMD EPYC), summing to 9.8 min.", "r²SCAN single point, 31 runs (spin-polarised): from 17 s (14 atoms, 96 k-points) to 12 min (84 atoms, 32 k-points, cell with vacuum) on 16 vCPUs, summing to 78 min.", "r²SCAN relaxation in a fixed cell, 9 runs (spin-polarised, cell with vacuum): from 59 s (28 atoms, 12 k-points, 7 steps) to 6.1 min (42 atoms, 30 k-points, 7 steps) on 16 vCPUs (Intel Xeon), summing to 29 min.", "r²SCAN single point with band energies, 5 runs (spin-polarised): from 6 s (14 atoms, 4×4×4 k-mesh, bands at 1 k-point) to 8.1 min (42 atoms, 64 k-points, bands at 20 k-points, cell with vacuum) on 16 vCPUs, summing to 20 min.", "r²SCAN single point with band energies (14 atoms, 3×3×3 k-mesh, bands at 1 k-point, spin-polarised): 16 s on 4 vCPUs (Intel Xeon).", "HSE06 single point with band energies, 2 runs (14 atoms, 3×3×3 k-mesh, spin-polarised): 42 s (bands at 3 k-points) and 55 s (bands at 4 k-points) on 16 vCPUs (Intel Xeon).", "PBEsol+U single point, 2 runs (14 atoms, 2×2×2 k-mesh, spin-polarised): 7 s each on 4 vCPUs (AMD EPYC).", "PBEsol+U search for the lowest filling of the orbitals (14 atoms, 2×2×2 k-mesh, spin-polarised, light settings): 9 s on 4 vCPUs (AMD EPYC).", "HSE06 single point with band energies, 2 runs (14 atoms, 3×3×3 k-mesh, spin-polarised): 42 s (bands at 7 k-points) and 42 s (bands at 8 k-points) on 16 vCPUs (AMD EPYC).", "HSE06 single point, 4 runs (spin-polarised, cell with vacuum): from 2.8 min (28 atoms, 9 k-points) to 16 min (56 atoms, 6 k-points) on 16 vCPUs, summing to 32 min.", "Together these used 46 vCPU-hours.", "These runs were for 6 cuts of its faces together."]}}